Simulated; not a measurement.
{"formula": "SrCaZn2", "space_group": "Amm2", "property": "relaxed structure and formation energy", "method": {"name": "r²SCAN", "program": "dft", "known_error": "On alloys and other crystals with few anions or none in our tests, it missed measured formation enthalpies by 0.05 eV per atom and volumes by 1.5% on average. Its competing phases and elements may have used any of our builds. Put on one zero, their energies agreed within 0.13 meV per atom in nine of ten, but about one magnetic run in fifty ended in another state."}, "notes": ["A learned potential took the relaxation's first steps, and DFT finished it. No distortion of lower symmetry was looked for, except any that an order of spins or orbitals brings, so the crystal may be unstable against one.", "The hull is built from a list of measured and predicted phases of these elements, in the same method. Most of those were relaxed by a learned potential and then loosely by DFT, which in a few left the potential's cell as it was.", "The states at the Fermi level are averaged over about 0.1 eV.", "A label such as Zn1 counts that element's sites, in the structure's order.", "The formation energy is relative to fcc Sr (ferromagnetic in r²SCAN, unlike the real metal; the moments lower that metal by about 8 meV per Sr atom), fcc Ca and hcp Zn."], "structure": {"cell": {"a": 4.485, "b": 4.468, "c": 11.511}, "sites": [["Sr", "2a", 0, 0, 0], ["Ca", "2b", 0.5, 0, 0.2869], ["Zn", "2a", 0, 0, 0.7087], ["Zn", "2b", 0.5, 0, 0.596]], "relaxed_in": "r²SCAN", "before_relaxation": {"source": "a calculated one from the Alexandria database", "space_group": "Amm2", "cell": {"a": 4.511, "b": 4.503, "c": 11.557}, "sites": [["Sr", "2a", 0, 0, 0], ["Ca", "2b", 0.5, 0, 0.2874], ["Zn", "2a", 0, 0, 0.7104], ["Zn", "2b", 0.5, 0, 0.5937]]}}, "values": {"formation_energy_eV_per_atom": -0.215, "energy_above_hull_meV_per_atom": 24, "cohesive_energy_eV_per_atom": 1.92, "band_gap_eV": 0.0, "states_at_fermi_level_per_eV_per_atom": 0.77, "unenhanced_sommerfeld_coefficient_mJ_per_K2_per_mol_of_atoms": 1.82, "density_g_per_cm3": 3.72, "volume_Å3_per_atom": 28.83, "magnetic_order": "none", "dimensions_of_bonding": 3, "is_polar": true, "nearest_neighbours_Å": {"Zn–Zn": 2.59, "Ca–Zn": 3.13, "Sr–Zn": 3.28}, "neighbours": {"Sr": "7 Zn (2 at 3.28 and 5 at 3.35 Å) and 6 Ca (2 at 3.99 and 4 at 4.00 Å)", "Ca": "7 Zn (2 at 3.13, 4 at 3.29 and 1 at 3.56 Å) and 6 Sr (2 at 3.99 and 4 at 4.00 Å)", "Zn1": "2 Zn at 2.59 Å (120° apart), 3 Sr (2 at 3.28 and 1 at 3.35 Å) and 4 Ca at 3.29 Å", "Zn2": "2 Zn at 2.59 Å (120° apart), 3 Ca (2 at 3.13 and 1 at 3.56 Å) and 4 Sr at 3.35 Å"}, "lowest_mixture_of_other_formulas": [{"formula": "CaZn2", "space_group": "Imma", "share_of_atoms": 0.75, "formation_energy_eV_per_atom": -0.318, "structure_is_from": "the Materials Project"}, {"formula": "Sr", "share_of_atoms": 0.25}], "energy_above_that_mixture_meV_per_atom": 24}, "notes_on_the_results": {"notes": ["Another structure of this formula, one from the Materials Project in space group Pmc2_1, lies 3 meV per atom below the crystal, which counts as a tie, and has nearly the same volume.", "No lower state came from starting with parallel spins. The first, coarse run had moments, which died in the relaxation."]}, "run_times": {"relaxation_and_ground_state": ["The learned potential PET-MAD, first guess at the structure, which DFT may not use (4 atoms): 14 s on 4 vCPUs (Intel Xeon).", "r²SCAN single point, 4 runs (4 atoms): from 7 s (270 k-points, light settings) to 17 s (72 k-points, spin-polarised) on 4 vCPUs (AMD EPYC), summing to 52 s.", "r²SCAN relaxation, 3 runs (4 atoms): from 17 s (320 k-points, spin-polarised, 8 steps) to 30 s (1,944 k-points, 7 steps) on 16 vCPUs (AMD EPYC), summing to 67 s.", "r²SCAN single point with band energies (4 atoms, 420 k-points, bands at 304 k-points): 20 s on 4 vCPUs (AMD EPYC).", "Together these used 24 vCPU-minutes."]}}